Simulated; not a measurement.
{"property": "formation energy and charge levels of a defect in a 2D semiconductor or insulator", "host": "monolayer WSe₂ (2H)", "formula": "WSe2", "defect": "As on a site of Se beside a vacancy on a site of Se across the layer", "symbol": "As_Se–v_Se(across)", "series": ["Atoms on a site of Se, beside a vacancy on a site of Se across the layer, in monolayer WSe₂, with what is put in changing", "Monolayers with As on the site of an anion beside a vacancy on the site of an anion across the layer, with the host changing"], "method": "Plane-wave PAW DFT in our DFT code, on a free-standing monolayer that repeats only in its plane, with no symmetry and no vibrations. r²SCAN+rVV10 made 72 rough relaxations in a cell of 48 sites at one k-point, from different sites, remade bonds, random moves and net spins, and from the lowest neutral shapes among 120 relaxations in a learned potential. The search had no starts from the learned potential PET-MAD. In 3,051 other cases its starts gave a neutral form over 0.1 eV (4% of a typical gap) below the other first starts' in 1.0%, and such a form of another defect in 2.4%. That test covered only neutral states. r²SCAN+rVV10 relaxed the lowest few at each charge in the main cell of 108 sites at Γ, and HSE06, which has no dispersion here, relaxed the lowest few of those, and each charge's shape at the next. r²SCAN+rVV10 also tried HSE06's lowest. rev-vdW-DF2 relaxed only r²SCAN+rVV10's lowest, or failing that HSE06's. Each of these three functionals has its own lattice, which is held. Forces were brought under 0.025 eV/Å. The charges from −2 to +2 were tried. The screened hybrid is a single point on HSE06's structure. It is r²SCAN with a share of exact exchange that follows the sheet's calculated screening, from 6% at short range to 100% at long range. Spin–orbit coupling is only in the values that name it, which are single points with any moment along the normal. Each listed charge's lowest state in the main cell was tested by our DFT code's search for lower electronic states. A charged cell is corrected to a lone defect by our own form of the dielectric-slab correction (after Komsa and others, Phys. Rev. X 4, 031044), with r²SCAN+rVV10's static polarisabilities and the far atoms' potentials.", "lab_check_and_known_error": "This kind missed its lab check for levels, sites and ionisation energies, and passed it for the type of doping. The levels were measured by tunnelling in Mo and W dichalcogenides on substrates, while these sheets are free, and are themselves uncertain by 0.1 to 0.35 eV. With spin–orbit shifts added, HSE06's one-electron levels missed 21 measured depths by 0.30 eV on average (14% of the gap, against a mark of 10%), mostly by being shallower, and ordered 87% of clearly different pairs rightly. Its charge transition levels missed 12 by 0.29 eV (15%), the screened hybrid's by 0.27 (14%), and both ordered only 55% rightly. HSE06 had the measured type of doping in 24 of 26 cases, and the site, shape or spin in 10 of 14, some of them measured on thicker crystals, and two hosts' ionisation energies missed by 3% on average. Before doubtful measurements were set aside those were 25 of 29, 10 of 15 and, for three hosts, 6%. No formation energy was checked against a measurement. In r²SCAN+rVV10, and mostly in Mo and W dichalcogenides, a cell about twice as large moved formation energies and levels by 0.02 eV on average (under 1% of the mean energy or gap), though a shallow carrier's can move by 0.2. In that functional VASP repeated 49 formation energies to 0.02 eV on average (0.7% of their mean size), and 99 levels to under 0.01 eV (0.3% of the gap). In 59 cases from across this kind, a search with three times the starts found an HSE06 state that was over 0.1 eV lower (4% of a typical gap) at 10 of 195 charges, by up to 0.85 eV, though at none in a Mo or W dichalcogenide.", "definitions": "A defect counts as named while its guests stay near their sites and no other atom leaves its own by most of a bond. Other defects of the same atoms, such as swaps, weren't searched in full. Charge transition levels are thermodynamic, between the lowest shapes and spins found at each charge, and include the weakly screened energy of charging a sheet in vacuum. Of the band gaps, only the screened hybrid's and G₀W₀'s have that energy too, so a level just beyond another method's edge (a negative depth) can be inside a free sheet's gap. The screened hybrid's depths can be a few tenths of an eV too large, as its gap is mostly wider than G₀W₀'s and lacks spin–orbit coupling. A substrate or a dielectric would narrow the gap, and make donors and acceptors shallower. A carrier spreads over the cell if its mean weight on the outer half of the atoms is over 60% of that on all. A charge that is only such a carrier isn't counted, and a method that doesn't hold a charge has no value for its levels. A defect that is positive at mid-gap acts as a donor, and one that is negative as an acceptor, while a neutral one may still be a deep trap. There two charges are given where a level lies within 0.1 eV, and a neutral defect's spread carrier counts as given up. The screening length is 2π times the in-plane polarisability. One-electron levels are Kohn–Sham eigenvalues above that method's valence band, aligned by the far atoms with no charge correction. They're among the ten bands on either side of the last filled one, less those that spread over the cell. Without spin or spin–orbit coupling each holds two electrons. HSE06's solid reservoirs have r²SCAN+rVV10's cells, which are scaled to its own minimum unless they hold layers, chains or molecules. In a limit that is rich in one of the host's elements, the monolayer sets the other's, and no further compound is considered. A method in which the monolayer is unstable against its elements has no such limits. Heights count from the bent sheet, and nearest atoms are in Å from the defect's middle, with z along the normal. Moments are Hirshfeld's. A small v is a vacancy.", "notes": ["As_Se–v_Se(across)(+1) is counted, in r²SCAN+rVV10 and the runs that start from it, with a net spin of 2 μB and another shape. There: One As lies 0.29 Å outwards from a site of Se, with 3 W at 2.55 Å. A site of Se is empty, and around it W–W is 2.94 Å, against 3.30 Å in the perfect sheet. The two sites are 3.32 Å apart, one above the other. Of the host's atoms, these have drawn together: W–W from 3.30 to 2.94 Å (×3).", "As_Se–v_Se(across)(0) has its As 0.26 Å from the site in r²SCAN+rVV10, from which rev-vdW-DF2 starts, against HSE06's 0.01.", "In HSE06 the level to the charge +2 lies well inside the valence band, and isn't listed.", "In r²SCAN+rVV10 the level to the charge -2 lies well inside the conduction band, and isn't listed.", "In the screened hybrid the charge +1 is stable over less than 0.15 eV, which is within the method's error."], "host_values": {"lattice_constants_Å": {"HSE06": [3.287], "r²SCAN+rVV10": [3.299], "rev-vdW-DF2": [3.304]}, "bonds_in_HSE06_Å": {"W–Se": [2.52]}, "band_gap_eV": {"HSE06": 2.08, "screened hybrid": 2.58, "r²SCAN+rVV10": 1.7, "rev-vdW-DF2": 1.6, "r²SCAN+rVV10 with spin–orbit coupling": 1.41, "G₀W₀ from r²SCAN, on HSE06's structure": 2.35}, "valence_band_from_the_vacuum_eV": {"HSE06": -5.47, "screened hybrid": -5.77, "r²SCAN+rVV10": -5.34, "rev-vdW-DF2": -5.31, "r²SCAN+rVV10 with spin–orbit coupling": -5.09}, "static_screening_length_in_r²SCAN+rVV10_Å": 44.1, "formation_energy_eV_per_formula_unit": {"HSE06": -1.94, "r²SCAN+rVV10": -1.62, "rev-vdW-DF2": -1.48}}, "formation_energy_when_neutral_eV": {"from solid As (R-3m) and solid Se (P3_121)": {"HSE06": 4.81, "r²SCAN+rVV10": 4.73, "rev-vdW-DF2": 4.39}, "on the two limits": "They are lower bounds, since a guest's own compounds with the host's elements may form first, which can raise them by several eV.", "W-rich, with As from solid As (R-3m)": {"HSE06": 2.87, "r²SCAN+rVV10": 3.11, "rev-vdW-DF2": 2.91}, "Se-rich, with As from solid As (R-3m)": {"HSE06": 4.81, "r²SCAN+rVV10": 4.73, "rev-vdW-DF2": 4.39}}, "energy_to_part_it_into_its_two_neutral_defects_eV": {"HSE06": -0.06, "r²SCAN+rVV10": -0.09, "rev-vdW-DF2": -0.09}, "charge_with_the_Fermi_level_at_mid_gap": {"HSE06": "-1", "screened hybrid": "-1", "r²SCAN+rVV10": "-1", "rev-vdW-DF2": "-1"}, "charges_stable_within_the_gap": {"HSE06": [0, -1], "screened hybrid": [1, 0, -1]}, "charge_transition_levels": [{"transition": "(+1/0)", "caution": "Some of these results are doubtful; see the notes after them.", "from_the_vacuum_eV": {"HSE06": -5.62, "screened hybrid": -5.64, "r²SCAN+rVV10": -5.57}, "above_the_valence_band_eV": {"HSE06": -0.14, "screened hybrid": 0.13, "r²SCAN+rVV10": -0.22}, "below_the_conduction_band_eV": {"HSE06": 2.22, "screened hybrid": 2.45, "r²SCAN+rVV10": 1.92}, "notes_on_the_results": {"caution": ["At the charge +1, r²SCAN+rVV10 has another shape or spin than HSE06, and rev-vdW-DF2 starts from that."]}}, {"transition": "(0/-1)", "caution": "Some of these results are doubtful; see the notes after them.", "from_the_vacuum_eV": {"HSE06": -4.9, "screened hybrid": -4.92, "r²SCAN+rVV10": -4.87, "rev-vdW-DF2": -4.86, "r²SCAN+rVV10 with spin–orbit coupling": -4.72}, "above_the_valence_band_eV": {"HSE06": 0.58, "screened hybrid": 0.85, "r²SCAN+rVV10": 0.47, "rev-vdW-DF2": 0.46, "r²SCAN+rVV10 with spin–orbit coupling": 0.37}, "below_the_conduction_band_eV": {"HSE06": 1.5, "screened hybrid": 1.73, "r²SCAN+rVV10": 1.23, "rev-vdW-DF2": 1.14, "r²SCAN+rVV10 with spin–orbit coupling": 1.04}, "notes_on_the_results": {"caution": ["In r²SCAN+rVV10 with spin–orbit coupling a carrier spreads over the cell, unlike in HSE06."]}}], "agreement_of_the_methods": "HSE06, r²SCAN+rVV10 and rev-vdW-DF2 agree on the sign of the formation energy from the elements, and span 0.42 eV, or 9% of the largest. HSE06, screened hybrid, r²SCAN+rVV10 and rev-vdW-DF2 agree on its charge at mid-gap. From the vacuum, the 3 functionals' (+1/0) levels span 0.07 eV, or 3% of HSE06's gap. From the vacuum, the 4 functionals' (0/-1) levels span 0.06 eV, or 3% of HSE06's gap.", "states": [{"charge": 1, "method": "HSE06", "net_spin_μB": 0, "structure": "One As lies 0.37 Å inwards from a site of Se, with 3 W at 2.39 Å. A site of Se is empty, and around it W–W is 3.55 Å, against 3.29 Å in the perfect sheet. The two sites are 3.32 Å apart, one above the other.", "Bader_charges_e": ["As -0.55"], "one_electron_levels_in_the_gap_eV": {"HSE06": ["0.93: empty, 51% on W, 28% on As, 21% on Se", "1.28 (×2): empty, 70% on W, 29% on Se", "2.03: empty, 55% on W, 44% on Se"]}, "charge_correction_eV": 0.76, "nearest_atoms": ["As 0.00 0.00 1.36", "W 0.00 -2.05 0.12", "W -1.77 1.02 0.12", "W 1.77 1.02 0.12", "Se -1.63 2.82 -1.62", "Se 3.25 0.00 -1.62", "Se -3.25 0.00 -1.62", "Se 1.63 -2.82 -1.62", "Se 1.63 2.82 -1.62", "Se -1.63 -2.82 -1.62", "Se -1.69 2.89 1.76", "Se 1.66 -2.91 1.76", "Se 3.35 0.02 1.76", "Se 1.69 2.89 1.76", "Se -3.35 0.02 1.76", "Se -1.66 -2.91 1.76"], "next_states_found": [{"higher_by_eV": {"HSE06": 0.07}, "net_spin_μB": 2, "structure": "One As lies 0.29 Å outwards from a site of Se, with 3 W at 2.55 Å. A site of Se is empty, and around it W–W is 2.93 Å, against 3.29 Å in the perfect sheet. The two sites are 3.32 Å apart, one above the other. Of the host's atoms, these have drawn together: W–W from 3.29 to 2.93 Å (×3)."}]}, {"charge": 0, "method": "HSE06", "net_spin_μB": 1, "structure": "One As lies on a site of Se, with 3 W at 2.46 Å. A site of Se is empty, and around it W–W is 3.26 Å, against 3.29 Å in the perfect sheet. The two sites are 3.32 Å apart, one above the other.", "largest_moments_μB": ["As 0.30", "W 0.22", "W 0.22", "W 0.22"], "Bader_charges_e": ["As -0.47"], "one_electron_levels_in_the_gap_eV": {"HSE06": ["1.54 (×2): up, empty, 70% on W, 29% on Se", "0.75: down, empty, 53% on W, 28% on As, 20% on Se", "1.73 (×2): down, empty, 70% on W, 29% on Se"], "r²SCAN+rVV10 with spin–orbit coupling": ["1.20 (×2): empty"]}, "nearest_atoms": ["As 0.00 0.00 1.72", "W 0.00 -1.88 0.13", "W -1.63 0.94 0.13", "W 1.63 0.94 0.13", "Se 1.60 2.77 -1.60", "Se -1.60 -2.77 -1.60", "Se -1.60 2.78 -1.60", "Se 1.60 -2.77 -1.60", "Se 3.20 0.00 -1.60", "Se -3.20 0.00 -1.60", "Se -1.67 2.85 1.74", "Se 3.30 0.02 1.74", "Se 1.67 2.85 1.74", "Se -3.30 0.02 1.74", "Se 1.63 -2.87 1.74", "Se -1.63 -2.87 1.74"], "next_states_found": [{"higher_by_eV": {"HSE06": 0.04}, "net_spin_μB": 1, "structure": "One As lies 0.26 Å outwards from a site of Se, with 3 W at 2.54 Å. A site of Se is empty, and around it W–W is 2.96 (×2) and 3.05 Å, against 3.29 Å in the perfect sheet. The two sites are 3.32 Å apart, one above the other."}]}, {"charge": -1, "method": "HSE06", "net_spin_μB": 0, "structure": "One As lies 0.21 Å outwards from a site of Se, with 3 W at 2.52 Å. A site of Se is empty, and around it W–W is 3.04 Å, against 3.29 Å in the perfect sheet. The two sites are 3.32 Å apart, one above the other.", "Bader_charges_e": ["As -0.42"], "one_electron_levels_in_the_gap_eV": {"HSE06": ["2.00 (×2): empty, 67% on W, 31% on Se"], "r²SCAN+rVV10 with spin–orbit coupling": ["1.26 (×2): empty"]}, "charge_correction_eV": 0.77, "nearest_atoms": ["As 0.00 0.00 1.93", "W 0.00 -1.76 0.12", "W 1.52 0.88 0.12", "W -1.52 0.88 0.12", "Se -1.58 2.75 -1.59", "Se 1.59 -2.74 -1.59", "Se 3.17 0.00 -1.59", "Se 1.58 2.75 -1.59", "Se -3.17 0.00 -1.60", "Se -1.59 -2.74 -1.59", "Se -1.65 2.80 1.72", "Se 1.61 -2.83 1.72", "Se 3.25 0.02 1.72", "Se 1.65 2.80 1.72", "Se -3.25 0.02 1.72", "Se -1.61 -2.83 1.72"]}], "lowest_neutral_shapes_of_the_search": [{"method": "r²SCAN+rVV10, roughly, in the small cell", "above_the_lowest_eV": 0.0, "net_spin_μB": 1, "structure": "One As lies 0.26 Å outwards from a site of Se, with 3 W at 2.54 Å. A site of Se is empty, and around it W–W is 2.92, 2.99 and 3.01 Å, against 3.30 Å in the perfect sheet. The two sites are 3.32 Å apart, one above the other. Of the host's atoms, these have drawn together: W–W from 3.30 to 2.92 Å."}, {"method": "r²SCAN+rVV10, roughly, in the small cell", "above_the_lowest_eV": 0.05, "net_spin_μB": 1, "structure": "One As lies on a site of Se, with 3 W at 2.46 Å. A site of Se is empty, and around it W–W is 3.27 Å, against 3.30 Å in the perfect sheet. The two sites are 3.32 Å apart, one above the other."}], "run_times": ["r²SCAN+rVV10 single point in our DFT code (48 atoms): 18 s on 4 vCPUs (AMD EPYC).", "r²SCAN+rVV10 rough relaxations of the search, up to eight in turn, in our DFT code, 19 runs (47 atoms): 32 to 3,168 s each on 4 vCPUs (AMD EPYC 9755).", "relaxations with a learned potential, and not DFT (47 atoms): 5 s on one shared H100.", "r²SCAN+rVV10 single point in our DFT code, 5 runs (107 to 108 atoms): 36 to 179 s each on 16 vCPUs (AMD EPYC, AMD EPYC 9755).", "r²SCAN+rVV10 relaxation in our DFT code, 9 runs (107 atoms): 113 to 370 s each on 16 vCPUs (AMD EPYC 9755).", "HSE06 single point in our DFT code (108 atoms): 14 s on one H200.", "HSE06 relaxation in our DFT code, 10 runs (107 atoms): 13 to 27 s each on one H100.", "HSE06 search for a lower electronic state in our DFT code, 6 runs (107 atoms): 45 to 73 s each on one H100.", "screened hybrid single point in our DFT code (108 atoms): 24 s on one H100.", "screened hybrid single point with a search for a lower electronic state in our DFT code, 4 runs (107 atoms): 49 to 153 s each on one H100.", "rev-vdW-DF2 single point in our DFT code (108 atoms): 27 s on 16 vCPUs (AMD EPYC).", "rev-vdW-DF2 relaxation with a search for a lower electronic state in our DFT code, 4 runs (107 atoms): 99 to 382 s each on 16 vCPUs (AMD EPYC 9755).", "r²SCAN+rVV10 search for a lower electronic state in our DFT code, 6 runs (107 atoms): 410 to 1,223 s each on 16 vCPUs (AMD EPYC 9755, Intel Xeon 6975P-C).", "r²SCAN+rVV10 spin–orbit single point in our DFT code (108 atoms): 14 s on one H100.", "r²SCAN+rVV10 spin–orbit single point with a search for a lower electronic state in our DFT code, 3 runs (107 atoms): 24 to 46 s each on one H100."]}